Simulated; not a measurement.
{"formula": "Mo2Rh2Pt5", "space_group": "C2/m", "property": "plasma frequency and Fermi velocity", "method": {"name": "r²SCAN", "program": "The DFT code and BoltzTraP2 26.3.1", "known_error": "In our tests on 28 metals, its plasma frequencies missed the measured ones by 13% in the median and were mostly too high, most of all in the magnets Fe and FeSn, at 1.7 and 2.6 times the measured."}, "notes": ["BoltzTraP2 interpolated the bands from 10226 irreducible k-points. The sums over the Fermi surface are at 300 K, without spin–orbit coupling. The plasma frequency is Drude's, unscreened. All electrons are taken to have one mean free path λ, which isn't calculated. Correlations that make electrons heavier are left out."], "structure": {"cell": {"a": 8.741, "b": 3.906, "c": 8.253, "beta": 108.44}, "sites": [["Mo", "4i", 0.0013, 0, 0.666], ["Rh", "4i", 0.3342, 0, 0.7764], ["Pt", "2a", 0, 0, 0], ["Pt", "4i", 0.336, 0, 0.4431], ["Pt", "4i", 0.3398, 0, 0.1164]], "relaxed_in": "r²SCAN", "starting_structure": "a calculated one from the Alexandria database"}, "values": {"plasma_frequency_eV": 3.7, "rms_fermi_velocity_1e5_m_per_s": 3.06, "resistivity_times_mean_free_path_1e-16_ohm_m2": 12.4, "lowest_plasma_frequency_eV": 3.31, "highest_plasma_frequency_eV": 4.36, "resistivity_times_mean_free_path_along_best_axis_1e-16_ohm_m2": 9.32, "resistivity_times_mean_free_path_along_worst_axis_1e-16_ohm_m2": 15.3}, "ground_state": {"method": "r²SCAN", "program": "dft", "energy_above_hull_meV_per_atom": 21, "magnetic_order": "none"}, "notes_on_the_results": {"notes": ["The plasma frequency is 4.36 eV at 7° from c, 3.33 along b and 3.31 at 7° from the normal to the bc plane, with a root mean square of 3.70. On their own k-mesh, these sums have 0.83 states per eV and atom at the Fermi level.", "The resistivity times λ is 9.32 × 10⁻¹⁶ Ω m² at 7° from c, 14.3 along b and 15.3 at 7° from the normal to the bc plane, with a harmonic mean of 12.4."]}, "run_times": {"this_property": ["r²SCAN single point with band energies, 20 runs (9 atoms, 320 k-points): from 11 s (bands at 164 k-points) to 75 s (bands at 1,196 k-points) on 16 vCPUs, summing to 7.2 min.", "BoltzTraP2, band interpolation and Boltzmann transport, 3 runs (9 atoms, 8 bands): from 4 s (164 irreducible k-points) to 10 s (1,214 irreducible k-points) on 4 vCPUs (AMD EPYC), summing to 18 s.", "BoltzTraP2, band interpolation and Boltzmann transport, 2 runs (9 atoms, 8 bands): 42 s (3,588 irreducible k-points) and 4.9 min (10,226 irreducible k-points) on 32 vCPUs (AMD EPYC).", "Together these used 4.9 vCPU-hours."]}}